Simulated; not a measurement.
{"formula": "HfZrNi", "space_group": "Fddd", "property": "optical response and colour of a metal", "method": {"name": "r²SCAN", "program": "dft", "known_error": "In our tests on 21 metals, its reflectance near 633 nm missed the measured one by 4 percentage points in the median, but by 19 to 28 in copper, TiN and AuAl₂, and in an earlier test by 38 in VN."}, "notes": ["The spectrum is that of independent particles, without local fields or spin–orbit coupling. The free electrons' damping isn't calculated, but taken as 0.1 eV. The transitions between bands are smeared by 0.1 eV, and their lifetimes, which would smooth peaks and dips, are left out.", "A reflectance is a flat surface's at normal incidence, and the colour is that of its mirror reflection in daylight. They and ε are means over polarisations. The film is free-standing and has that mean ε, and the sunlight is AM1.5G. The sphere is far smaller than the wavelength, and a value for a range is a mean over photon energy.", "The lowest plasmon is taken as the first energy at which ε₁ rises through zero with an ε₂ under 2, or under 5 if that zero is sharp. The strongest peak of energy loss can lie far higher. Over 8 eV ε₁ often grazes zero, so the plasmon can be many eV wide, and another zero could have counted. Its energy hasn't been tested against measurement."], "structure": {"origin_choice": 2, "cell": {"a": 5.028, "b": 8.972, "c": 19.128}, "sites": [["Hf", "16g", 0.125, 0.125, 0.0458], ["Zr", "16f", 0.125, 0.4585, 0.125], ["Ni", "16g", 0.125, 0.125, 0.4995]], "relaxed_in": "r²SCAN", "starting_structure": "a calculated one from the Alexandria database"}, "values": {"unscreened_plasma_energy_of_free_electrons_eV": 2.61, "least_unscreened_plasma_energy_over_polarisations_eV": 2.51, "polarisation_of_plasmon_and_onset": "none, as they are those of the mean ε", "lowest_plasmon_eV": 16.51, "interband_onset_eV": null, "reflectance_percent": {"450 nm": 55, "550 nm": 61, "633 nm": 62, "650 nm": 62}, "permittivity_at_633_nm": {"ε1": -6.2, "ε2": 24}, "interband_ε2": {"0.5 eV": 101, "0.75 eV": 72, "1 eV": 57, "1.25 eV": 45, "1.5 eV": 36, "2 eV": 23, "3 eV": 12, "5 eV": 7.1}, "plasmonic_quality_−ε1/ε2_at_633_nm": 0.26, "colour_CIELAB": {"L*": 82, "a*": -2, "b*": 5, "C*": 5}, "sunlight_absorbed_by_an_opaque_piece_percent": 35, "daylight_through_a_10_nm_film_percent": 20, "width_of_hyperbolic_range_eV": 0.0, "absorption_of_a_small_sphere_in_water_um2_per_um3": {"400 to 700 nm": 16, "700 to 1350 nm": 3.7}, "mean_interband_ε2_from_800_to_2500_nm": 59}, "ground_state": {"method": "r²SCAN", "program": "dft", "energy_above_hull_meV_per_atom": 24, "magnetic_order": "none"}, "notes_on_the_results": {"notes": ["The free electrons' plasma energy is 2.61 eV (2.5 along a, 2.6 along b and 2.8 along c). With the transitions between bands, the lowest plasmon lies at 16.51 eV, where the mean ε₁ rises through zero and ε₂, with the free electrons' part, is 0.84.", "The mean ε₂ of the transitions between bands is already over 1 at 0.3 eV, the lowest energy that is looked at, so no onset is given. A clear window, in which it stays under 1 just above the plasmon, is looked for only where the plasmon lies under 5 eV.", "At 633 nm, depending on the polarisation, it reflects 64% along a, 61% along b and 60% along c, a contrast of 4 points.", "The absorption of a small sphere of it in water has no strong, clear peak between 0.5 and 5 eV, but rises to 67 μm² per μm³ by 5 eV. The sphere's plasmon needs ε₁ near −3.5 and a small ε₂.", "From 0.38 eV to 1.24 eV, ε₁ is negative for one polarisation and positive for another, and that is the widest of several such stretches. But to count as hyperbolic it has to be larger in size than ε₂ in both, and no such range is 0.05 eV wide. Within that stretch it comes nearest at 0.96 eV, where ε is 8.2 + 61i along a, −11 + 62i along b and −21 + 56i along c.", "The remaining notes are on the crystal's structure and ground state.", "Another structure of this formula, one from Alexandria in space group Fmmm, lies 6 meV per atom below the crystal."]}, "run_times": {"this_property": ["r²SCAN single point with independent-particle optics (12 atoms, 320 k-points, 160-point k-mesh for the optics, 237 bands, k·p interpolation between the k-points): 5.9 min on 4 vCPUs (Intel Xeon)."]}}